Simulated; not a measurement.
{"formula": "La2Sc4Ge3O2", "space_group": "I4/mmm", "property": "electric field gradients and quadrupole couplings", "method": {"name": "r²SCAN", "program": "our DFT code", "known_error": "In our tests on 74 crystals, none a known magnet or with a U, 83 quadrupole couplings lay typically 10% from the measured ones, but small ones can be far off, and in four salts with nearly degenerate d orbitals Fe's Mössbauer splittings were mostly 1.6 to 3 times too large."}, "notes": ["The gradients are for atoms at rest. Vzz is the tensor's principal value of largest size. A coupling is the size of eQVzz/h, for the isotope's tabulated quadrupole moment Q (Stone, IAEA, INDC(NDS)-0833, 2021). A site's number counts its element's sites in the structure's order.", "The gradients are those of the magnetic state, whose order, uneven filling of the orbitals or slight distortion can give a site a gradient or an asymmetry that the structure's symmetry forbids. Where it makes a site's atoms differ, the largest is given. An NQR line leaves out the hyperfine field of that order, which would split it.", "The remaining notes are on the crystal's structure and ground state.", "r²SCAN can give a metal moments that are too large, or that the real one lacks, and can choose the wrong order."], "caution": "Some of these results are doubtful; see the notes after them.", "values": {"sites": {"La": {"Vzz_1e21_V_per_m2": 0.66, "asymmetry": 0.0, "isotope": "139La", "quadrupole_coupling_size_MHz": 3.27, "highest_NQR_line_MHz": 0.7}, "Sc": {"Vzz_1e21_V_per_m2": -2.87, "asymmetry": 0.25, "Vzz_axis": "at right angles to c (towards a neighbouring O)", "isotope": "45Sc", "quadrupole_coupling_size_MHz": 15.3, "highest_NQR_line_MHz": 3.25}, "Ge1": {"Vzz_1e21_V_per_m2": 1.26, "asymmetry": 0.0, "isotope": "73Ge", "quadrupole_coupling_size_MHz": 5.99, "highest_NQR_line_MHz": 0.999}, "Ge2": {"Vzz_1e21_V_per_m2": 1.06, "asymmetry": 0.0, "isotope": "73Ge", "quadrupole_coupling_size_MHz": 5.02, "highest_NQR_line_MHz": 0.837}, "O": {"Vzz_1e21_V_per_m2": -0.67, "asymmetry": 0.0, "isotope": "17O", "quadrupole_coupling_size_MHz": 0.416, "highest_NQR_line_MHz": 0.125}}}, "structure": {"cell": {"a": 4.318, "c": 23.801}, "sites": [["La", "4e", 0, 0, 0.3046], ["Sc", "8g", 0, 0.5, 0.0763], ["Ge", "2a", 0, 0, 0], ["Ge", "4e", 0, 0, 0.1613], ["O", "4e", 0, 0, 0.4161]], "relaxed_in": "r²SCAN", "starting_structure": "a calculated one from the Alexandria database"}, "ground_state": {"method": "r²SCAN", "program": "our DFT code", "energy_above_hull_meV_per_atom": 27, "magnetic_order": "ferromagnetic", "kind_of_order_is_decided_in_this_method": false}, "repeats": [{"of": "a calculation of field gradients", "report": ["Electric field gradients at Sc, by VASP in r²SCAN, for the crystal at rest. Vzz is the tensor's principal value of largest size, in 10²¹ V/m², and η its asymmetry. C_Q is the size of eQVzz/h, for ⁴⁵Sc, which has spin 7/2 and Q = −220 mb. Every atom is held where it was in our DFT code's calculation of the field gradients.", "Sc: Vzz = −3.02 at right angles to c (towards a neighbouring O) and η = 0.25, so ⁴⁵Sc has C_Q = 16.1 MHz and its highest NQR line at 3.43 MHz.", "Vzz at other sites: La +0.47, Ge1 +1.15, Ge2 +1.09, O −0.63.", "In our tests in r²SCAN, gradients of over 10²¹ V/m² differed between the two codes by 2.5% in the median, and by 14% or more at one site in ten.", "The number of sites follows from the structure, which the repeat holds, so it isn't checked."]}], "notes_on_the_results": {"notes": ["At La, Ge1, Ge2 and O, a coarser mesh of k-points may change the gradient by up to a quarter, or by 0.04 × 10²¹ V/m² where it is small."]}, "run_times": {"this_property": ["Our DFT code, r²SCAN single point with electric field gradients, 2 runs (11 atoms, spin-polarised): 21 s (512 k-points) and 62 s (1,125 k-points) on 16 vCPUs."]}}